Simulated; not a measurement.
{"formula": "ZnSe", "space_group": "F-43m", "property": "the electronic and static permittivities, Born charges and optical vibrations at Γ", "method": {"name": "the dielectric response, starting from the crystal as relaxed in r²SCANh", "program": "our DFT code", "run_in": "r²SCANh", "by_quantity": ["birefringence: r²SCANh, of the electrons alone, at long wavelengths; in size", "refractive index: r²SCANh, of the electrons alone, at long wavelengths"], "in_general": "Perturbation theory gives the electronic permittivity and, except in most magnets, the Born charges. Where it can't take the ground state's functional, another stands in. Harmonic vibrations give the ions' part. Against measurements, r²SCAN's electronic permittivity was typically 5% off (HSE06's 2%), at worst 31% high or 66% low, and the top frequency 3%. Across 120 crystals, r²SCAN's static permittivity was typically 4% off below 20, and 21% above. Our DFT code gives the electrons' response and force constants. A repeat uses VASP. Our own scripts take slopes where runs give only forces or Berry phases, impose symmetry and sum rules, find the modes, and apply Gonze and Lee's formulas.", "caveats": ["Our DFT code calculated the response to a field and the vibrations at Γ by perturbation theory in r²SCANh, for the relaxed crystal. The field's k-mesh was a little too coarse. So the response is corrected by two thirds of the change that r²SCAN shows from that mesh to a converged one, since HSE06's electronic permittivity changed by about that share in our tests."]}, "values": {"electronic_permittivity": 6.06, "static_permittivity": 9.1, "refractive_index": 2.463, "birefringence": 0, "lowest_optical_vibration_at_Γ_in_cm⁻¹": 205, "highest_vibration_at_Γ_without_the_longitudinal_shift_in_cm⁻¹": 205, "highest_vibration_at_Γ_with_the_longitudinal_shift_in_cm⁻¹": 252}, "structure": {"cell": {"a": 5.666}, "sites": [["Zn", "4a", 0, 0, 0], ["Se", "4c", 0.25, 0.25, 0.25]], "relaxed_in": "r²SCANh", "starting_structure": "a measured one from the Crystallography Open Database"}, "notes_on_the_results": {"notes": ["Our DFT code calculated the response to a field and the vibrations at Γ by perturbation theory in r²SCANh, for the relaxed crystal. The field's k-mesh was a little too coarse. So the response is corrected by two thirds of the change that r²SCAN shows from that mesh to a converged one, since HSE06's electronic permittivity changed by about that share in our tests. Uncorrected, its mean is 5.99.", "Electronic permittivity ε∞, with the ions held: 6.06. Well below the gap and above the vibrations, the mean gives a refractive index of 2.463.", "Born charges in e, as means over directions: Zn +2.06, Se −2.06.", "Static permittivity, with the ions free and the cell held: 9.11. The ions' part comes from the vibration at 205 cm⁻¹, whose kinetic energy is 55% Zn and 45% Se.", "Optical vibrations at Γ, without the longitudinal shift, in cm⁻¹: 205* (×3). Those marked * are infrared-active. With the field that a long polar wave brings, the highest frequency in any direction is 252 cm⁻¹."]}, "run_times": {"this_calculation": ["Our DFT code, r²SCANh DFPT Γ-point phonons with their ground state (2 atoms, 7×7×7 k-mesh): 39 s on 16 vCPUs (Intel Xeon).", "Our DFT code, r²SCANh single point (2 atoms, 5×5×5 k-mesh): 6 s on 16 vCPUs (Intel Xeon).", "Our DFT code, r²SCANh DFPT permittivity and Born charges with their ground state, 2 runs (2 atoms): 11 s (5×5×5 k-mesh) and 26 s (7×7×7 k-mesh) on 16 vCPUs (Intel Xeon).", "Our DFT code, r²SCAN DFPT permittivity and Born charges with their ground state, 2 runs (2 atoms, 7×7×7 k-mesh): 10 s and 30 s (8×8×8 k-mesh for the field's response in a reduced basis) on 4 vCPUs (Intel Xeon).", "Together these used 25 vCPU-minutes."]}}